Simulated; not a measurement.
{"formula": "InGeO3", "space_group": "C2/c", "property": "spin–orbit splittings at the band edges", "method": {"name": "r²SCAN with spin–orbit coupling", "program": "dft", "known_error": "In our tests on 11 semiconductors with no atom heavier than tellurium, r²SCAN's split-off energies were typically 5% under the measured ones (in Carrier and Wei, arXiv:cond-mat/0403409), while its gaps are usually too narrow, and its spin splittings have had only one test against measurement (Sakano et al., arXiv:1205.3005)."}, "notes": ["The bands, and so the gap, were made self-consistent with spin–orbit coupling, with no atom moved.", "The crystal has an inversion, which with time reversal keeps every level twofold, so no band's spins are split.", "Coordinates of k are in the reciprocal axes of the conventional cell.", "The remaining notes are on the crystal's structure and ground state.", "The gap of an oxide of Zn, Cd, In or tetravalent Sn in r²SCAN is often half the real one."], "values": {"r²SCAN_gap_without_the_coupling_eV": 2.19, "r²SCAN_gap_with_the_coupling_eV": 2.19, "valence_top_at": "Γ", "conduction_bottom_at": "near k = (0.29, 0, −0.01)", "valence_spin_splitting_meV": 0, "valence_spin_splitting_coefficient_α_eV_Å": 0, "conduction_spin_splitting_meV": 0, "conduction_spin_splitting_coefficient_α_eV_Å": 0}, "structure": {"cell": {"a": 10.461, "b": 9.669, "c": 5.635, "beta": 104.34}, "sites": [["In", "4e", 0, 0.1067, 0.25], ["In", "4e", 0, 0.6884, 0.25], ["Ge", "8f", 0.2173, 0.4111, 0.3027], ["O", "8f", 0.1118, 0.0614, 0.6218], ["O", "8f", 0.1491, 0.491, 0.5289], ["O", "8f", 0.1563, 0.2464, 0.2383]], "relaxed_in": "r²SCAN", "starting_structure": "a calculated one from the Open Quantum Materials Database"}, "ground_state": {"method": "r²SCAN", "program": "dft", "energy_above_hull_meV_per_atom": 134, "magnetic_order": "none"}, "notes_on_the_results": {"notes": ["Without the coupling, neither edge is a threefold level that lies clear of the other bands, so no split-off energy is given."]}, "run_times": {"this_property": ["r²SCAN+SOC single point with band energies (20 atoms, 36 k-points, with a search for the band edges over many further k-points): 23 s on 16 vCPUs (AMD EPYC)."]}}